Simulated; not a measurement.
{"formula": "Rb3PtH5", "space_group": "P4/mbm", "property": "infrared spectrum", "method": {"name": "r²SCAN, from the harmonic vibrations at Γ and the Born charges", "program": "dft", "known_error": "In our tests of r²SCAN on 200 measured infrared and Raman lines of 41 crystals, half of the frequencies were within 1.6% and nine in ten within 7%, soft ones worst, but no intensity was compared with a measurement."}, "notes": ["By symmetry, the optical modes are 3A1g + 2B1g + 3B2g + 4Eg, seen in Raman spectra alone; 5A2u + 10Eu, seen in infrared spectra alone; and 3A1u + 2A2g + 4B1u + B2u, seen in neither.", "Only a few kinds of bond are examined in naming a mode's motion, so it may also stretch others.", "The lines are at their harmonic, transverse frequencies. Stability away from Γ wasn't calculated. Intensities are areas, averaged over directions and for a mole of the formula as it's written. A relative one has the largest as 100, and is null where symmetry forbids the line. Brackets give the direction of the field that is absorbed. Only the main shares of the kinetic energy are given.", "The values leave out spin–orbit coupling.", "The remaining notes are on the crystal's structure and ground state.", "The gap in r²SCAN is typically 20 to 30% too narrow, by our tests."], "caution": "Some of these results are doubtful; see the notes after them.", "structure": {"cell": {"a": 7.733, "c": 5.961}, "sites": [["Rb", "2a", 0, 0, 0], ["Rb", "4h", 0.184, 0.684, 0.5], ["Pt", "2d", 0, 0.5, 0], ["H", "2b", 0, 0, 0.5], ["H", "8k", 0.3921, 0.8921, 0.1928]], "relaxed_in": "r²SCAN", "starting_structure": "a calculated one from the Materials Project"}, "values": {"infrared_active_lines": 15, "strongest_line_cm-1": 1678, "its_intensity_km_per_mol": 2453, "total_intensity_km_per_mol": 8151, "highest_polar_longitudinal_frequency_cm-1": 1746, "lines": [{"frequency_cm-1": 38, "symmetry": "Eu (⊥ c)", "relative_intensity": 1, "raman_active": false, "kinetic_energy": "Rb 86%"}, {"frequency_cm-1": 41, "symmetry": "B1u", "relative_intensity": null, "raman_active": false, "kinetic_energy": "Pt 54%, Rb 45%", "motion": "shifts PtH₄ groups"}, {"frequency_cm-1": 42, "symmetry": "Eu (⊥ c)", "relative_intensity": 0, "raman_active": false, "kinetic_energy": "Rb 85%"}, {"frequency_cm-1": 49, "symmetry": "Eg", "relative_intensity": null, "raman_active": true, "kinetic_energy": "Rb 97%"}, {"frequency_cm-1": 54, "symmetry": "Eu (⊥ c)", "relative_intensity": 0, "raman_active": false, "kinetic_energy": "Pt 77%, Rb 21%", "motion": "shifts PtH₄ groups"}, {"frequency_cm-1": 70, "symmetry": "A1u", "relative_intensity": null, "raman_active": false, "kinetic_energy": "Rb 100%"}, {"frequency_cm-1": 71, "symmetry": "A2u (∥ c)", "relative_intensity": 1, "raman_active": false, "kinetic_energy": "Rb 58%, Pt 41%"}, {"frequency_cm-1": 73, "symmetry": "B1g", "relative_intensity": null, "raman_active": true, "kinetic_energy": "Rb 100%"}, {"frequency_cm-1": 74, "symmetry": "A1g", "relative_intensity": null, "raman_active": true, "kinetic_energy": "Rb 100%"}, {"frequency_cm-1": 75, "symmetry": "Eu (⊥ c)", "relative_intensity": 0, "raman_active": false, "kinetic_energy": "Rb 69%, Pt 31%"}, {"frequency_cm-1": 76, "symmetry": "B1u", "relative_intensity": null, "raman_active": false, "kinetic_energy": "Rb 55%, Pt 44%"}, {"frequency_cm-1": 90, "symmetry": "A2u (∥ c)", "relative_intensity": 1, "raman_active": false, "kinetic_energy": "Rb 86%"}, {"frequency_cm-1": 92, "symmetry": "Eu (⊥ c)", "relative_intensity": 2, "raman_active": false, "kinetic_energy": "Rb 82%, Pt 17%"}, {"frequency_cm-1": 100, "symmetry": "B2g", "relative_intensity": null, "raman_active": true, "kinetic_energy": "Rb 100%"}, {"frequency_cm-1": 101, "symmetry": "A2g", "relative_intensity": null, "raman_active": false, "kinetic_energy": "Rb 100%"}, {"frequency_cm-1": 293, "symmetry": "Eg", "relative_intensity": null, "raman_active": true, "kinetic_energy": "H 99%", "motion": "turns PtH₄ groups"}, {"frequency_cm-1": 297, "symmetry": "Eg", "relative_intensity": null, "raman_active": true, "kinetic_energy": "H 98%", "motion": "turns PtH₄ groups"}, {"frequency_cm-1": 329, "symmetry": "B1g", "relative_intensity": null, "raman_active": true, "kinetic_energy": "H 100%", "motion": "turns PtH₄ groups"}, {"frequency_cm-1": 349, "symmetry": "A2g", "relative_intensity": null, "raman_active": false, "kinetic_energy": "H 100%", "motion": "turns PtH₄ groups"}, {"frequency_cm-1": 490, "symmetry": "A2u (∥ c)", "relative_intensity": 49, "raman_active": false, "kinetic_energy": "H 100%"}, {"frequency_cm-1": 501, "symmetry": "A1u", "relative_intensity": null, "raman_active": false, "kinetic_energy": "H 100%"}, {"frequency_cm-1": 658, "symmetry": "Eu (⊥ c)", "relative_intensity": 76, "raman_active": false, "kinetic_energy": "H 99%"}, {"frequency_cm-1": 733, "symmetry": "Eu (⊥ c)", "relative_intensity": 6, "raman_active": false, "kinetic_energy": "H 100%"}, {"frequency_cm-1": 780, "symmetry": "B2u", "relative_intensity": null, "raman_active": false, "kinetic_energy": "H 100%", "motion": "bends PtH₄ groups"}, {"frequency_cm-1": 781, "symmetry": "A1u", "relative_intensity": null, "raman_active": false, "kinetic_energy": "H 100%", "motion": "bends PtH₄ groups"}, {"frequency_cm-1": 782, "symmetry": "A1g", "relative_intensity": null, "raman_active": true, "kinetic_energy": "H 100%", "motion": "bends PtH₄ groups"}, {"frequency_cm-1": 782, "symmetry": "B2g", "relative_intensity": null, "raman_active": true, "kinetic_energy": "H 100%", "motion": "bends PtH₄ groups"}, {"frequency_cm-1": 805, "symmetry": "Eu (⊥ c)", "relative_intensity": 3, "raman_active": false, "kinetic_energy": "H 99%", "motion": "bends PtH₄ groups"}, {"frequency_cm-1": 808, "symmetry": "B1u", "relative_intensity": null, "raman_active": false, "kinetic_energy": "H 99%", "motion": "bends PtH₄ groups"}, {"frequency_cm-1": 809, "symmetry": "A2u (∥ c)", "relative_intensity": 0, "raman_active": false, "kinetic_energy": "H 99%", "motion": "bends PtH₄ groups"}, {"frequency_cm-1": 813, "symmetry": "Eu (⊥ c)", "relative_intensity": 0, "raman_active": false, "kinetic_energy": "H 99%", "motion": "bends PtH₄ groups"}, {"frequency_cm-1": 1678, "symmetry": "A2u (∥ c)", "relative_intensity": 100, "raman_active": false, "kinetic_energy": "H 99%", "motion": "stretches Pt–H antisymmetrically"}, {"frequency_cm-1": 1681, "symmetry": "B1u", "relative_intensity": null, "raman_active": false, "kinetic_energy": "H 99%", "motion": "stretches Pt–H antisymmetrically"}, {"frequency_cm-1": 1699, "symmetry": "Eu (⊥ c)", "relative_intensity": 90, "raman_active": false, "kinetic_energy": "H 99%", "motion": "stretches Pt–H antisymmetrically"}, {"frequency_cm-1": 2092, "symmetry": "Eg", "relative_intensity": null, "raman_active": true, "kinetic_energy": "H 100%", "motion": "stretches Pt–H antisymmetrically"}, {"frequency_cm-1": 2098, "symmetry": "A1g", "relative_intensity": null, "raman_active": true, "kinetic_energy": "H 100%", "motion": "stretches Pt–H symmetrically"}, {"frequency_cm-1": 2099, "symmetry": "B2g", "relative_intensity": null, "raman_active": true, "kinetic_energy": "H 100%", "motion": "stretches Pt–H symmetrically"}]}, "ground_state": {"method": "r²SCAN", "program": "dft", "energy_above_hull_meV_per_atom": 4, "magnetic_order": "none"}, "notes_on_the_results": {"notes": ["The second strongest line, at 1699 cm⁻¹, is 90% as strong as the strongest, so a small error could make them change places.", "The Born charges, as means over directions and each element's atoms, are 1.11 for Rb, −0.76 for Pt and −0.52 for H. A line's dipole needn't follow from the mean Born charges, since their principal values run from −1.90 to −0.18 for Pt and from −1.12 to 0.07 for H."]}, "run_times": {"this_property": ["r²SCAN DFPT Γ-point phonons, permittivity and Born charges with their ground state (18 atoms, 36 k-points, further k-points of its own for the field's response): 27 s on 16 vCPUs (AMD EPYC)."]}}